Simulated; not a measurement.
{"formula": "K3GaCl6", "space_group": "Cmc2_1", "property": "Bader charges", "method": {"name": "r²SCAN+rVV10, with Bader's analysis of the density", "program": "our DFT code", "known_error": "In our tests on over 100 crystals, our DFT code's and VASP's mean charges of an element differed by 0.01 e in the median, and by about 0.3 e at most, in perchlorates, where our DFT code's match a calculation with all the electrons."}, "notes": ["Sites are numbered by element in the order of the structure's list, and are given only where an element's atoms differ by 0.05 e or more.", "A Bader charge is not an oxidation state: in a salt it's usually smaller, and in an alloy it also counts how the atoms share the space.", "Our own script averages the atoms' charges, and gives any maximum of the density on a bond between two like atoms of a non-metal or metalloid to those atoms.", "The remaining notes are on the crystal's structure and ground state.", "The gap of a halide in r²SCAN+rVV10 is typically 25 to 35% too narrow, by our tests."], "structure": {"cell": {"a": 12.247, "b": 14.336, "c": 7.132}, "sites": [["K", "4a", 0, 0.0614, 0], ["K", "8b", 0.1931, 0.4028, 0.1303], ["Ga", "4a", 0, 0.3049, 0.7008], ["Cl", "4a", 0, 0.3018, 0.3966], ["Cl", "4a", 0, 0.4494, 0.8082], ["Cl", "8b", 0.1412, 0.2354, 0.8262], ["Cl", "8b", 0.1738, 0.0555, 0.2958]], "relaxed_in": "r²SCAN+rVV10", "starting_structure": "a calculated one from the Alexandria database"}, "values": {"mean_charges_e": {"K": 0.86, "Ga": 1.66, "Cl": -0.71}, "charges_of_unlike_sites_e": {"Cl1": -0.62, "Cl2": -0.66, "Cl3": -0.64, "Cl4": -0.85}, "mean_basin_volumes_Å3": {"K": 21.6, "Ga": 11.0, "Cl": 37.1}}, "ground_state": {"method": "r²SCAN+rVV10", "program": "our DFT code", "energy_above_hull_meV_per_atom": 77, "magnetic_order": "none"}, "notes_on_the_results": {"notes": ["The basins leave out 5% of the cell, where the density is under 0.001 electrons per bohr³."]}, "run_times": {"this_property": ["Our DFT code, r²SCAN+rVV10 single point with Bader charges (20 atoms, 64 k-points): 16 s on 16 vCPUs (Intel Xeon)."]}}